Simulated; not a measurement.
{"series": "Selective deposition: each precursor on bare Si(100), with buckled dimers (p(2×2))", "what_changes": "the precursor", "about": "These values are gathered from the members' own records, and the series may have further members that aren't given here. A pair of members is compared in the methods that have both. The methods disagree on it if two put it in opposite orders, each by more than any stated margin, and it's otherwise too close to tell if one is within that margin. Signs are counted likewise. A percentage is null where the mean size is within the margin. Agreement between methods doesn't show that they're right.", "quantities": [{"quantity": "the whole molecule's adsorption energy, in eV", "methods_and_checks": ["Plane-wave PAW DFT on slabs in the DFT code. Learned potentials proposed the structures, r²SCAN+rVV10 converged them, and any other method is a single point on those. Energies have no zero-point terms. The fastest of the searched reactions is taken for each member, by transition-state theory at 250 °C and 10 Pa, so its sort can change along the series. No rate can exceed the gas's collisions with a site. A star marks what is bound to the surface, and an amorphous face is one small patch, whose sites may not be typical. A product can fall back until its by-product leaves, or until a further step uses it up, which is assumed to take a second. An H atom that splits off an arriving molecule on a metal is assumed not to return. This method's transition states missed our check against measurements: r²SCAN+rVV10 put 18 of 19, mostly of small molecules on silicon and metals, lower against the gas than experiments do, and was off by 0.38 eV on average (76% of their mean size, or 3.7 decades in a rate at 250 °C), and rev-vdW-DF2 by 0.30 eV (59%). A second check judged r²SCAN+rVV10's mean errors by pass marks that we fixed beforehand. Its measurements are mostly of small molecules, and its desorptions mostly of weakly bound ones, near 200 K. The 55 free-energy barriers to desorption from metals were 22% off, mostly too high, which passes, but is no better than guessing one value for all (rev-vdW-DF2 was 30% off, mostly too low, and misses). Without Au and Ag r²SCAN+rVV10's error is 32%, which would miss. The 31 on bare oxides and graphite were 18% off, which passes (rev-vdW-DF2 was 29% off, and misses). The 20 prefactors of desorption were 1.5 decades off, mostly too high, which only just passes, but is no better than guessing one value for all. The 16 free-energy barriers to a first reaction on metals were 26% off, mostly too low, which misses (rev-vdW-DF2 was 26% off, mostly too low, and misses). The 14 free-energy barriers to a layer's decomposition on metals were 51% off, mostly too high, which misses, and is no better than guessing one value for all (rev-vdW-DF2 was 50% off, and misses). The worst was four times too high, in a perfect layer that left its fragments no free site, and 3 more layers gave no value. The 10 chances that a precursor reacts at a collision were 4.2 decades off, too high in 8, which misses, and is no better than guessing one value for all (rev-vdW-DF2 was 4.0 decades off, too high in 8, and misses). About half of those references are our estimates from the dose that saturates a face, whereas the calculation is for its best site. The 12 chances that H₂ or CH₄ reacts at a collision with a metal were 1.6 decades off, too high in 12, which passes (rev-vdW-DF2 was 1.0 decades off, too high in 10, and passes). The 43 full layers' densities were 27% off, which misses. On metals the outcome was right for 42 of 43 molecules that react on heating, and 18 of 27 that leave whole, which misses. Another 5 of its slowest cases hadn't ended. No rate was checked for a precursor of Mo, Ru or Hf, on a native oxide, or for any precursor on a layer. These are calculated steps on ideal slabs, and no forecast of whether or where a film grows, even where the methods agree. A rule that we built on such steps called 22 of 50 published cases of selective deposition rightly (44%), where always saying “no selectivity” gets 25."], "members": [{"member": "AsH₃ [arsine]", "note": "Scissions were searched for within a row of dimers. One across the trough between two rows is given only if a pose fell that way, and its top might be lower, as one molecule's was by 0.25 eV.", "r²SCAN+rVV10": -1.0, "rev-vdW-DF2": -0.85, "optB88-vdW": -0.87, "HSE06-D3(BJ)": -1.19}, {"member": "BCl₃ [boron trichloride]", "r²SCAN+rVV10": -1.0, "rev-vdW-DF2": -0.99, "optB88-vdW": -1.11, "HSE06-D3(BJ)": -1.16}, {"member": "GeCl₄ [germanium tetrachloride]", "note": "The search for poses also met a reacted state (GeCl₄ → GeCl₂* + Cl* + Cl*) at about -4.9 eV in r²SCAN+rVV10, below the bound molecule and every product on the surface that is given. No path to it is given, so the molecule may be held more firmly than these values and rates suggest. Scissions were searched for within a row of dimers. One across the trough between two rows is given only if a pose fell that way, and its top might be lower, as one molecule's was by 0.25 eV.", "r²SCAN+rVV10": -0.45, "rev-vdW-DF2": -0.46, "optB88-vdW": -0.59, "HSE06-D3(BJ)": -0.65}, {"member": "GeH₄ [germane]", "note": "Scissions were searched for within a row of dimers. One across the trough between two rows is given only if a pose fell that way, and its top might be lower, as one molecule's was by 0.25 eV.", "r²SCAN+rVV10": -0.48, "rev-vdW-DF2": -0.42, "optB88-vdW": -0.48, "HSE06-D3(BJ)": -0.6}, {"member": "Ge₂H₆ [digermane]", "note": "Scissions were searched for within a row of dimers. One across the trough between two rows is given only if a pose fell that way, and its top might be lower, as one molecule's was by 0.25 eV.", "r²SCAN+rVV10": -0.71, "rev-vdW-DF2": -0.67, "optB88-vdW": -0.77, "HSE06-D3(BJ)": -0.92}, {"member": "PCl₃ [phosphorus trichloride]", "r²SCAN+rVV10": -1.09, "rev-vdW-DF2": -0.92, "optB88-vdW": -0.97, "HSE06-D3(BJ)": -1.28}, {"member": "PH₃ [phosphine]", "note": "Scissions were searched for within a row of dimers. One across the trough between two rows is given only if a pose fell that way, and its top might be lower, as one molecule's was by 0.25 eV.", "r²SCAN+rVV10": -1.29, "rev-vdW-DF2": -1.13, "optB88-vdW": -1.15, "HSE06-D3(BJ)": -1.42}, {"member": "SiCl₄ [silicon tetrachloride]", "note": "Scissions were searched for within a row of dimers. One across the trough between two rows is given only if a pose fell that way, and its top might be lower, as one molecule's was by 0.25 eV.", "r²SCAN+rVV10": -0.42, "rev-vdW-DF2": -0.43, "optB88-vdW": -0.55, "HSE06-D3(BJ)": -0.63}, {"member": "SiHCl₃ [trichlorosilane]", "note": "Scissions were searched for within a row of dimers. One across the trough between two rows is given only if a pose fell that way, and its top might be lower, as one molecule's was by 0.25 eV.", "r²SCAN+rVV10": -0.42, "rev-vdW-DF2": -0.43, "optB88-vdW": -0.54, "HSE06-D3(BJ)": -0.61}, {"member": "SiH₃Cl [chlorosilane]", "note": "Scissions were searched for within a row of dimers. One across the trough between two rows is given only if a pose fell that way, and its top might be lower, as one molecule's was by 0.25 eV.", "r²SCAN+rVV10": -0.48, "rev-vdW-DF2": -0.47, "optB88-vdW": -0.54, "HSE06-D3(BJ)": -0.62}, {"member": "SiH₄ [silane]", "note": "Scissions were searched for within a row of dimers. One across the trough between two rows is given only if a pose fell that way, and its top might be lower, as one molecule's was by 0.25 eV.", "r²SCAN+rVV10": -0.43, "rev-vdW-DF2": -0.39, "optB88-vdW": -0.42, "HSE06-D3(BJ)": -0.57}, {"member": "Si₂H₆ [disilane]", "note": "Scissions were searched for within a row of dimers. One across the trough between two rows is given only if a pose fell that way, and its top might be lower, as one molecule's was by 0.25 eV.", "r²SCAN+rVV10": -0.63, "rev-vdW-DF2": -0.6, "optB88-vdW": -0.68, "HSE06-D3(BJ)": -0.84}, {"member": "Si₃H₈ [trisilane]", "note": "Scissions were searched for within a row of dimers. One across the trough between two rows is given only if a pose fell that way, and its top might be lower, as one molecule's was by 0.25 eV.", "r²SCAN+rVV10": -0.77, "rev-vdW-DF2": -0.78, "optB88-vdW": -0.9, "HSE06-D3(BJ)": -1.05}, {"member": "SnCl₄ [tin tetrachloride]", "note": "The search for poses also met a reacted state (SnCl₄ → SnCl₂* + Cl* + Cl*) at about -5.5 eV in r²SCAN+rVV10, below the bound molecule and every product on the surface that is given. No path to it is given, so the molecule may be held more firmly than these values and rates suggest.", "r²SCAN+rVV10": -0.48, "rev-vdW-DF2": -0.58, "optB88-vdW": -0.73, "HSE06-D3(BJ)": -0.62}]}, {"quantity": "the energy of the fastest reaction's top, from the reactants, in eV", "methods_and_checks": ["Plane-wave PAW DFT on slabs in the DFT code. Learned potentials proposed the structures, r²SCAN+rVV10 converged them, and any other method is a single point on those. Energies have no zero-point terms. The fastest of the searched reactions is taken for each member, by transition-state theory at 250 °C and 10 Pa, so its sort can change along the series. No rate can exceed the gas's collisions with a site. A star marks what is bound to the surface, and an amorphous face is one small patch, whose sites may not be typical. A product can fall back until its by-product leaves, or until a further step uses it up, which is assumed to take a second. An H atom that splits off an arriving molecule on a metal is assumed not to return. This method's transition states missed our check against measurements: r²SCAN+rVV10 put 18 of 19, mostly of small molecules on silicon and metals, lower against the gas than experiments do, and was off by 0.38 eV on average (76% of their mean size, or 3.7 decades in a rate at 250 °C), and rev-vdW-DF2 by 0.30 eV (59%). A second check judged r²SCAN+rVV10's mean errors by pass marks that we fixed beforehand. Its measurements are mostly of small molecules, and its desorptions mostly of weakly bound ones, near 200 K. The 55 free-energy barriers to desorption from metals were 22% off, mostly too high, which passes, but is no better than guessing one value for all (rev-vdW-DF2 was 30% off, mostly too low, and misses). Without Au and Ag r²SCAN+rVV10's error is 32%, which would miss. The 31 on bare oxides and graphite were 18% off, which passes (rev-vdW-DF2 was 29% off, and misses). The 20 prefactors of desorption were 1.5 decades off, mostly too high, which only just passes, but is no better than guessing one value for all. The 16 free-energy barriers to a first reaction on metals were 26% off, mostly too low, which misses (rev-vdW-DF2 was 26% off, mostly too low, and misses). The 14 free-energy barriers to a layer's decomposition on metals were 51% off, mostly too high, which misses, and is no better than guessing one value for all (rev-vdW-DF2 was 50% off, and misses). The worst was four times too high, in a perfect layer that left its fragments no free site, and 3 more layers gave no value. The 10 chances that a precursor reacts at a collision were 4.2 decades off, too high in 8, which misses, and is no better than guessing one value for all (rev-vdW-DF2 was 4.0 decades off, too high in 8, and misses). About half of those references are our estimates from the dose that saturates a face, whereas the calculation is for its best site. The 12 chances that H₂ or CH₄ reacts at a collision with a metal were 1.6 decades off, too high in 12, which passes (rev-vdW-DF2 was 1.0 decades off, too high in 10, and passes). The 43 full layers' densities were 27% off, which misses. On metals the outcome was right for 42 of 43 molecules that react on heating, and 18 of 27 that leave whole, which misses. Another 5 of its slowest cases hadn't ended. No rate was checked for a precursor of Mo, Ru or Hf, on a native oxide, or for any precursor on a layer. These are calculated steps on ideal slabs, and no forecast of whether or where a film grows, even where the methods agree. A rule that we built on such steps called 22 of 50 published cases of selective deposition rightly (44%), where always saying “no selectivity” gets 25."], "members": [{"member": "AsH₃ [arsine]", "note": "AsH₃ → AsH₂* + H*. Scissions were searched for within a row of dimers. One across the trough between two rows is given only if a pose fell that way, and its top might be lower, as one molecule's was by 0.25 eV.", "r²SCAN+rVV10": -0.75, "rev-vdW-DF2": -0.6, "optB88-vdW": -0.6, "HSE06-D3(BJ)": -0.88}, {"member": "BCl₃ [boron trichloride]", "note": "BCl₃ → BCl₂* + Cl*. A path with no barrier was found."}, {"member": "GeCl₄ [germanium tetrachloride]", "note": "GeCl₄ → GeCl₃* + Cl*. Another proposed path, which might be lower, came to nothing in DFT. The search for poses also met a reacted state (GeCl₄ → GeCl₂* + Cl* + Cl*) at about -4.9 eV in r²SCAN+rVV10, below the bound molecule and every product on the surface that is given. No path to it is given, so the molecule may be held more firmly than these values and rates suggest. Scissions were searched for within a row of dimers. One across the trough between two rows is given only if a pose fell that way, and its top might be lower, as one molecule's was by 0.25 eV.", "r²SCAN+rVV10": -0.36, "rev-vdW-DF2": -0.38, "optB88-vdW": -0.48, "HSE06-D3(BJ)": -0.53}, {"member": "GeH₄ [germane]", "note": "GeH₄ → GeH₃* + H*. Scissions were searched for within a row of dimers. One across the trough between two rows is given only if a pose fell that way, and its top might be lower, as one molecule's was by 0.25 eV.", "r²SCAN+rVV10": -0.13, "rev-vdW-DF2": -0.06, "optB88-vdW": -0.09, "HSE06-D3(BJ)": -0.21}, {"member": "Ge₂H₆ [digermane]", "note": "Ge₂H₆ → GeH₂(GeH₃)* + H*. Scissions were searched for within a row of dimers. One across the trough between two rows is given only if a pose fell that way, and its top might be lower, as one molecule's was by 0.25 eV.", "r²SCAN+rVV10": -0.52, "rev-vdW-DF2": -0.47, "optB88-vdW": -0.53, "HSE06-D3(BJ)": -0.64}, {"member": "PCl₃ [phosphorus trichloride]", "note": "PCl₃ → PCl₂* + Cl*. A path with no barrier was found."}, {"member": "PH₃ [phosphine]", "note": "PH₃ → PH₂* + H*. Scissions were searched for within a row of dimers. One across the trough between two rows is given only if a pose fell that way, and its top might be lower, as one molecule's was by 0.25 eV.", "r²SCAN+rVV10": -0.87, "rev-vdW-DF2": -0.72, "optB88-vdW": -0.71, "HSE06-D3(BJ)": -0.9}, {"member": "SiCl₄ [silicon tetrachloride]", "note": "SiCl₄ → SiCl₃* + Cl*. Another proposed path, which might be lower, came to nothing in DFT. Scissions were searched for within a row of dimers. One across the trough between two rows is given only if a pose fell that way, and its top might be lower, as one molecule's was by 0.25 eV.", "r²SCAN+rVV10": -0.07, "rev-vdW-DF2": -0.13, "optB88-vdW": -0.23, "HSE06-D3(BJ)": -0.28}, {"member": "SiHCl₃ [trichlorosilane]", "note": "SiHCl₃ → SiHCl₂* + Cl*. Scissions were searched for within a row of dimers. One across the trough between two rows is given only if a pose fell that way, and its top might be lower, as one molecule's was by 0.25 eV.", "r²SCAN+rVV10": -0.26, "rev-vdW-DF2": -0.24, "optB88-vdW": -0.3, "HSE06-D3(BJ)": -0.44}, {"member": "SiH₃Cl [chlorosilane]", "note": "SiH₃Cl → SiH₃* + Cl*. Scissions were searched for within a row of dimers. One across the trough between two rows is given only if a pose fell that way, and its top might be lower, as one molecule's was by 0.25 eV.", "r²SCAN+rVV10": -0.32, "rev-vdW-DF2": -0.27, "optB88-vdW": -0.3, "HSE06-D3(BJ)": -0.45}, {"member": "SiH₄ [silane]", "note": "SiH₄ → SiH₃* + H*. Scissions were searched for within a row of dimers. One across the trough between two rows is given only if a pose fell that way, and its top might be lower, as one molecule's was by 0.25 eV.", "r²SCAN+rVV10": -0.19, "rev-vdW-DF2": -0.06, "optB88-vdW": -0.06, "HSE06-D3(BJ)": -0.25}, {"member": "Si₂H₆ [disilane]", "note": "Si₂H₆ → SiH₂(SiH₃)* + H*. Scissions were searched for within a row of dimers. One across the trough between two rows is given only if a pose fell that way, and its top might be lower, as one molecule's was by 0.25 eV.", "r²SCAN+rVV10": -0.51, "rev-vdW-DF2": -0.42, "optB88-vdW": -0.44, "HSE06-D3(BJ)": -0.62}, {"member": "SnCl₄ [tin tetrachloride]", "note": "SnCl₄ → SnCl₃* + Cl*. A path with no barrier was found. The search for poses also met a reacted state (SnCl₄ → SnCl₂* + Cl* + Cl*) at about -5.5 eV in r²SCAN+rVV10, below the bound molecule and every product on the surface that is given. No path to it is given, so the molecule may be held more firmly than these values and rates suggest."}]}, {"quantity": "the fastest reaction's barrier from the bound molecule, in eV"}, {"quantity": "the fastest reaction's effective free-energy barrier G at 250 °C and 10 Pa, in eV, such that its rate for a site is (kT/h) exp(−G/kT)"}]}